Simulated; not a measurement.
{"property": "capture of carriers at a defect's level", "host": "monoclinic HfO₂", "formula": "HfO2", "space_group": "P2_1/c", "defect": "an interstitial Mo", "symbol": "Mo_i", "level": "(+4/+3)", "series": ["Capture at the levels of Mo_i in monoclinic HfO₂", "Capture at the (+4/+3) level of Mo_i in monoclinic HfO₂, alone and with a neighbouring defect", "Capture at the (+4/+3) level of interstitials in monoclinic HfO₂", "Capture at the (+4/+3) level of interstitial Mo, in several hosts"], "method": "Every value is calculated by DFT, and not measured, in our plane-wave PAW DFT code. Each is under its method's name: the screened hybrid HSE06; DD-r²SCAN, which is r²SCAN with a share of 1/ε∞ = 0.22 of unscreened exact exchange; the middle-range hybrid HISS; or plain r²SCAN, whose gap is too narrow. The cell has 144 sites, on r²SCAN's lattice, with one mean-value k-point and smooth cutoffs centred on 510 eV (HSE06 and HISS) and 540 eV (DD-r²SCAN and r²SCAN). Each charge's start came from a search of many sites, shapes and spins in r²SCAN and HSE06. HSE06 relaxed those starts. To find two states that a downhill path joins, one charge's structure is then given the other charge and relaxed. Each method relaxed both states at those spins, and followed each along the line through the minima, with closed shells kept unpolarised. Lower electronic states were searched for at both minima's structures, and not at the other points. The points take a looser SCF tolerance than the default, which moved a test's energy by under 0.2 meV. Where the carrier leaves its orbital on the defect, the difference of the two curves is extended as a straight line. Levels have Kumagai and Oba's correction (Phys. Rev. B 89, 195205), and count from that method's own band edges. The ions beyond the cell are added, as a second vibration that a point charge displaces, to the relaxation energies, Huang–Rhys factors, light, barriers and cross-sections. Cross-sections follow Alkauskas, Yan and Van de Walle (Phys. Rev. B 90, 075202), on each method's anharmonic curves. All take HSE06's electron–phonon coupling with the bands within 26 meV of the edge, uncorrected for the cell's charge, and a point charge's Sommerfeld factor at HSE06's harmonic mean mass. That analysis is by our own code. There is no spin–orbit coupling, dispersion term, vibrational entropy or narrowing of the gap by vibrations.", "lab_check": {"result": "This kind missed most of the marks that were set before it was compared with measurements. Only its levels passed. The figures are HSE06's, mostly for Si, Ge and GaN, and no gate oxide or silicon nitride was checked.", "levels": "Passed in HSE06 and DD-r²SCAN, and missed in the other two. 55 of 57 were found, and missed by 0.13 eV on average (10% of the gap), and by up to 0.67. DD-r²SCAN's missed by 0.13, HISS's by 0.18 and r²SCAN's by 0.28. Differences within a host missed by 0.14 eV, which is 90% of their mean size, though those over 0.2 eV had the right sign in 93% of pairs. The only three in oxides (Ga₂O₃ and ZnO) were all about 0.4 eV too shallow (34 to 71% of their depth). HSE06's gaps of GaN and AlN are 8% too narrow, and the other hybrids' 5 to 16% too wide. Oxides' gaps may be further off.", "relaxation_energies": "Missed. 20 were too large by 0.17 eV on average (53% of the measured mean), as an offset and not a factor, and the other hybrids' were larger still. In GaN about 0.07 eV of that comes from how the measured ones are defined. Changes within a host were good to 28%, and those over 0.1 eV had the right sign in 96% of pairs. Ten phonon energies were 37% too low, largely as they leave out the ions beyond the cell.", "light": "Missed. All 16 energies were too low, by 0.45 eV on average (17%; DD-r²SCAN's missed by 12% and HISS's by 11%) and by up to 1.3 in ZnO, though changes over 0.2 eV within a host all had the right sign. Ten widths in GaN were within 11% on average, but their order was unreliable.", "cross_sections": "Missed badly. 30 of 44 got a value. The 16 that release under three times their relaxation energy were off by a median factor of 10, and by up to 10⁵. The other 14 were off by a median factor of about 6,000, and by up to 10¹⁰ or more, nearly all too low, as were all 7 at attractive centres.", "barriers": "Missed. The cross-sections' own had a value for only 11, which missed by 0.02 eV on average, or as much as their size. Of the 16 classical barriers on the curves, 8 were under 0.1 eV, and the rest were 0.12 to 2.3 eV. So a high barrier or a small cross-section here doesn't show that the real capture is slow."}, "known_error": "A random sample, of 69 levels of 25 defects, was repeated in HSE06 in a cell about twice as large, at one k-point. In gaps over 2 eV the levels moved by 0.3% of the gap on average, the relaxation energies by 1.5% of their mean and the barriers by 5% of theirs. In narrower gaps those were 1.3%, 7% and 27%, the last mostly in a few cases. Cross-sections typically moved under twofold, but at worst by over 10⁵ (in Ge). By the later, fuller set of those repeats, about one in nine distances between the minima, and one in seven Huang–Rhys factors, moved by 10% or more. Searching 26 crossings in all coordinates changed their barriers by about 20% of their mean, and lowered 5 by over 0.1 eV. In a small cell, VASP's HSE06 repeated 172 sums of the two relaxation energies to 0.3% of their mean in the wider gaps, and to 0.5% in the narrower. In one more it ended in another electronic state, and was 55% higher. A barrier that rests on an extended curve is rough. Searching 47 defects again, with three times the random moves, found a state that was over 0.1 eV lower at 5 of their 154 stable charges (3%), all in oxides.", "definitions": "Q is the mass-weighted distance along the straight line from the higher charge's minimum (x = 0) to the lower's (x = 1). A charge's relaxation energy is its energy at the other's structure above its own minimum. Its phonon energy is from the cell's curvature along Q about that minimum, and its Huang–Rhys factor counts the phonons in its relaxation. A barrier on the curves is the least classical energy at which the two states meet, with the carrier at its band's edge. Tunnelling or a crossing off the line can make a real activation energy far lower, and a repulsive centre's field adds to it. Marcus's is (released − λ)²/4λ, for the mean relaxation energy λ, where the two are within twofold. A capture is inverted if it releases more than the final charge's relaxation energy. Light's energies are vertical ones, between the level and that band's edge. They're given where they lie in the gap and both charges keep the carrier on the defect, and don't show that it glows. A width is at half height, for a Gaussian. It takes one vibration along the line for all those in the cell, and so is narrower than they would give wherever soft and stiff ones both take part. A cross-section is for direct capture by many phonons alone, into one final structure, and is the coefficient over √(3kT/m), with the density-of-states mass. It leaves out capture through excited or hydrogen-like states, other vibrations, Auger capture and light, so a real one can be far larger. The carrier is taken to be in its band, though many oxides trap holes by themselves. A host's atom between the sites, with an empty site beside it, has sometimes just swung aside by about 1 Å, with its bonds whole. A small v is a vacancy.", "notes_with_values_in_HSE06_unless_they_name_another_method": ["In this host HSE06 traps a hole with no defect, about 0.11 eV from its band's edge. So a defect binds one only by as much as its level is deeper than that.", "Some of these results are doubtful; see the notes after them."], "band_gap_eV": {"HSE06": 5.72, "DD-r²SCAN": 6.58, "HISS": 6.58, "r²SCAN": 4.59}, "level_above_valence_band_eV": {"HSE06": 1.92, "DD-r²SCAN": 2.43, "HISS": 2.44, "r²SCAN": 1.29}, "distance_between_the_minima_u½Å": {"HSE06": 1.93, "DD-r²SCAN": 1.95, "HISS": 1.98, "r²SCAN": 1.87}, "longest_move_of_an_atom_Å": {"HSE06": 0.08, "DD-r²SCAN": 0.08, "HISS": 0.08, "r²SCAN": 0.08}, "part_of_each_relaxation_energy_from_ions_beyond_the_cell_eV": 0.28, "states": [{"charge": 4, "net_spin_μB": 2, "structure_in_HSE06": "One Mo lies between the sites, with 7 O at 1.96 to 2.24 Å and 1 Hf at 2.58 Å.", "relaxation_energy_eV": {"HSE06": 0.84, "DD-r²SCAN": 0.87, "HISS": 0.91, "r²SCAN": 0.78}, "phonon_energy_meV": {"HSE06": 36, "DD-r²SCAN": 36, "HISS": 37, "r²SCAN": 35}, "Huang_Rhys_factor": {"HSE06": 19.0, "DD-r²SCAN": 20.0, "HISS": 20.0, "r²SCAN": 18.0}}, {"charge": 3, "net_spin_μB": 1, "structure_in_HSE06": "One Mo lies between the sites, with 7 O at 2.03 to 2.29 Å and 1 Hf at 2.50 Å.", "relaxation_energy_eV": {"HSE06": 0.85, "DD-r²SCAN": 0.88, "HISS": 0.92, "r²SCAN": 0.79}, "phonon_energy_meV": {"HSE06": 36, "DD-r²SCAN": 36, "HISS": 37, "r²SCAN": 35}, "Huang_Rhys_factor": {"HSE06": 19.0, "DD-r²SCAN": 20.0, "HISS": 21.0, "r²SCAN": 18.0}}], "electron_capture": {"reaction": "Mo_i(+4) + e⁻ → Mo_i(+3)", "centre": "attractive", "energy_released_eV": {"HSE06": 3.8, "DD-r²SCAN": 4.15, "HISS": 4.13, "r²SCAN": 3.29}, "barrier_on_the_curves_eV": {"HSE06": "over 2.5", "DD-r²SCAN": "over 2.5", "HISS": "over 2.5"}, "Marcus's_barrier_eV": {"HSE06": "over 2.5", "DD-r²SCAN": "over 2.5", "HISS": "over 2.5", "r²SCAN": 2.02}, "emitted_light_eV": {"HSE06": 2.95, "DD-r²SCAN": 3.27, "HISS": 3.21, "r²SCAN": 2.51}, "its_width_at_0_K_eV": {"HSE06": 0.49, "DD-r²SCAN": 0.5, "HISS": 0.51, "r²SCAN": 0.48}, "absorbed_light_that_frees_the_carrier_eV": {"HSE06": 4.64, "DD-r²SCAN": 5.02, "HISS": 5.05, "r²SCAN": 4.07}, "doubts_on_the_cross_section": "In HSE06 the capture releases over three times its relaxation energy, where one vibration gives far too little, and other routes usually take over. An attractive centre often captures much faster through its hydrogen-like states.", "direct_multiphonon_cross_section_at_300_K_cm²": {"HSE06": "under 1e-24", "DD-r²SCAN": "under 1e-24", "HISS": "under 1e-24", "r²SCAN": "under 1e-24"}, "in_HSE06": {"coupling_eV_per_u½Å": 0.0039, "coupling_taken_at": "Mo_i(+3)", "Sommerfeld_factor_at_300_K": 42.0}}, "hole_capture": {"reaction": "Mo_i(+3) + h⁺ → Mo_i(+4)", "centre": "repulsive", "energy_released_eV": {"HSE06": 1.92, "DD-r²SCAN": 2.43, "HISS": 2.44, "r²SCAN": 1.29}, "barrier_on_the_curves_eV": {"r²SCAN": 0.09}, "Marcus's_barrier_eV": {"HSE06": 0.34, "DD-r²SCAN": 0.7, "HISS": 0.64, "r²SCAN": 0.08}, "emitted_light_eV": {"HSE06": 1.08, "DD-r²SCAN": 1.56, "HISS": 1.53, "r²SCAN": 0.51}, "its_width_at_0_K_eV": {"HSE06": 0.49, "DD-r²SCAN": 0.49, "HISS": 0.51}, "absorbed_light_that_frees_the_carrier_eV": {"HSE06": 2.77, "DD-r²SCAN": 3.31, "HISS": 3.36, "r²SCAN": 2.08}, "doubts_on_the_cross_section": "A point charge overstates the repulsion of so heavy or weakly screened a carrier.", "direct_multiphonon_cross_section_at_300_K_cm²": {"HSE06": "under 1e-24", "DD-r²SCAN": "under 1e-24", "HISS": "under 1e-24", "r²SCAN": 5.6e-24}, "in_HSE06": {"coupling_eV_per_u½Å": 0.0064, "coupling_taken_at": "Mo_i(+4)", "Sommerfeld_factor_at_300_K": 6.2e-08}}, "agreement_between_methods": {"the_level_lies": {"in the gap's lower half": "HSE06, DD-r²SCAN, HISS and r²SCAN"}, "the_lower_barrier_on_the_curves_is": {"the hole's": "HSE06, DD-r²SCAN, HISS and r²SCAN"}, "the_electron's_capture_is": {"inverted": "HSE06, DD-r²SCAN, HISS and r²SCAN"}, "the_hole's_capture_is": {"inverted": "HSE06, DD-r²SCAN, HISS and r²SCAN"}, "range_of_λ_among_the_hybrids_as_percent_of_its_mean": 8}, "atoms_in_HSE06": {"orbital_that_takes_the_carrier": "By Löwdin's projections at x = 0.5 and one k-point, which can make like atoms differ, it has 60% on Mo1 (mostly d) and 12% on Hf1 (mostly d), and 1% on the half of the atoms that is furthest from the defect.", "bonds_and_near_distances_that_change_most_Å_from_+4_to_+3": ["Hf4–O7 2.620 → 2.522", "O3–Hf3 2.582 → 2.493", "Hf1–Mo1 2.584 → 2.504", "O2–Mo1 1.977 → 2.039", "O1–Mo1 1.964 → 2.026", "Hf2–O1 2.203 → 2.144"], "columns": "atom | place at x = 0, in Å from the defect's middle | move to x = 1, in Å | moments at x = 0 and 1, in μB | Bader charges likewise", "nearest_atoms": ["Mo1 | 0.00 0.00 0.00 | -0.01 -0.02 0.00 | 1.33 0.68 | 2.18 1.84", "O1 | 0.78 -1.12 -1.41 | 0.02 -0.07 -0.03 | 0.08 0.03 | -1.29 -1.32", "O2 | 1.22 1.48 -0.48 | 0.02 0.04 -0.01 | 0.09 0.04 | -1.29 -1.32", "O3 | -1.49 1.19 0.67 | -0.05 0.00 -0.04 | 0.07 0.04 | -1.33 -1.35", "O4 | 0.33 -1.72 1.05 | -0.01 -0.05 0.02 | 0.06 0.03 | -1.29 -1.31", "O5 | 0.70 0.60 1.91 | 0.00 0.01 0.03 | 0.03 0.02 | -1.31 -1.32", "O6 | -0.92 0.88 -1.72 | 0.00 0.01 -0.03 | 0.01 0.01 | -1.36 -1.37", "O7 | -1.84 -1.25 0.24 | -0.05 -0.04 0.03 | 0.02 0.01 | -1.37 -1.37", "Hf1 | -1.15 -0.42 2.27 | 0.02 0.00 -0.07 | 0.10 0.00 | 2.65 2.58", "Hf2 | -0.54 -2.76 -0.77 | 0.02 0.03 0.01 | 0.02 0.01 | 2.76 2.74", "Hf3 | -2.84 0.00 -1.18 | 0.02 0.01 0.02 | 0.01 0.01 | 2.75 2.75", "Hf4 | -3.24 -3.08 1.49 | 0.02 0.02 0.00 | 0.00 0.00 | 2.76 2.76"]}, "curves_in_HSE06": {"columns": "x | Q in u½Å | the cell's energy in eV above its own minimum, of Mo_i(+4) | of Mo_i(+3). Brackets mark a point that the curve leaves out, as one charge's electrons are changing their state there or before it, and a dash one that wasn't obtained.", "points": ["-2.12 | -4.10 | 2.602 | 5.405", "-1.56 | -3.02 | 1.403 | 3.664", "-1.03 | -1.99 | 0.603 | 2.303", "-0.50 | -0.97 | 0.142 | 1.263", "0.00 | 0.00 | 0.000 | 0.562", "0.25 | 0.48 | 0.035 | 0.316", "0.50 | 0.97 | 0.140 | 0.141", "0.75 | 1.45 | 0.314 | 0.035", "1.00 | 1.93 | 0.556 | 0.000", "1.50 | 2.90 | 1.239 | 0.140", "2.03 | 3.92 | 2.257 | 0.600", "2.57 | 4.97 | 3.588 | 1.400", "3.15 | 6.08 | (4.915) | 2.600"]}, "host_crystal": {"primitive_cell_Å": ["5.1136 0.0000 -0.0068", "0.0000 5.1816 0.0000", "-0.8647 0.0000 5.2237"], "supercell_matrix": [[-1, 2, -1], [1, 2, 1], [2, -1, -1]], "nearest_image_Å": 12.4, "means_over_directions_in_r²SCAN": {"optical_permittivity": 4.55, "static_permittivity": 17.6, "mean_longitudinal_optical_phonon_meV": 83}, "masses_of_one_band_and_valley_in_HSE06": {"electron": {"density_of_states": 1.6, "harmonic_mean": 1.3}, "hole": {"density_of_states": 3.1, "harmonic_mean": 2.7}}}, "notes_on_the_results": {"notes_with_values_in_HSE06_unless_they_name_another_method": ["In the search for starts Mo_i(+4) had another spin within 0.1 eV, so its spin is undecided.", "In HSE06, DD-r²SCAN, HISS and r²SCAN the charge correction of Mo_i(+4) is large or fits poorly, so the level is less sure."]}, "run_times": ["HSE06 relaxation and search for lower electronic states in our DFT code, 3 runs (145 atoms): 33 to 41 s each on one H200.", "HSE06 in our DFT code: both charges' relaxations, the points of both curves, and the searches for lower electronic states (145 atoms): 300 s on one H200.", "HSE06 relaxation of the perfect supercell, and band edges in the primitive cell, in our DFT code (144 atoms): 19 s on one H200.", "HSE06 electron–phonon couplings with the band edges in our DFT code (145 atoms): 192 s on one H200.", "DD-r²SCAN in our DFT code: both charges' relaxations, the points of both curves, and the searches for lower electronic states (145 atoms): 372 s on one H200.", "DD-r²SCAN relaxation of the perfect supercell, and band edges in the primitive cell, in our DFT code (144 atoms): 17 s on one H200.", "HISS in our DFT code: both charges' relaxations, the points of both curves, and the searches for lower electronic states (145 atoms): 361 s on one H200.", "HISS relaxation of the perfect supercell, and band edges in the primitive cell, in our DFT code (144 atoms): 49 s on one H200.", "r²SCAN in our DFT code: both charges' relaxations, the points of both curves, and the searches for lower electronic states (145 atoms): 1,326 s on 32 vCPUs (AMD EPYC).", "r²SCAN relaxation of the perfect supercell, and band edges in the primitive cell, in our DFT code (144 atoms): 20 s on 32 vCPUs (AMD EPYC)."]}